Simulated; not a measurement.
{"property": "binding energies and charge levels of a defect pair", "host": "germanium", "formula": "Ge", "space_group": "Fd-3m", "defect": "As on a site of Ge next to Sb on a site of Ge", "symbol": "As_Ge–Sb_Ge", "method": "The defects' values and the gaps are calculated by DFT, and not measured. The main ones are the hybrid HSE06's, with r²SCAN's beside them where those were obtained. The program is the DFT code, a plane-wave PAW code, at 420 eV, with one mean-value k-point in each supercell. In every functional the cell is held at r²SCAN's lattice, and the host's sites and the distances between them are r²SCAN's. At each charge r²SCAN relaxed many starts in the small cell (sites, bonds made or broken, spins and random moves), and the best of those in the main cell. HSE06 then relaxed the best few at the charges that might be stable, with further starts where a carrier might settle on one atom. In the main cell the lowest states' energies add r²SCAN's change from that k-point to a 2×2×2 mesh. Charged cells have Kumagai and Oba's correction (Phys. Rev. B 89, 195205), by our own code, with the static permittivity. Band edges are the perfect crystal's in the same functional, a hybrid's from a coarse mesh plus r²SCAN's change to a fine one, and they aren't shifted to the measured gap. As a check of the size, r²SCAN's lowest structures were relaxed again in the large cell. There is no spin–orbit coupling, dispersion term or vibrational energy. Each run's spin is collinear and fixed. Open shells with no net spin were tried only on dangling bonds in a covalent crystal, or where some moments had turned over by themselves. Holes on separate anions were mostly tried only with parallel spins, so their net spin is undecided.", "known_error": "Against 60 measured levels of pairs, most of them in Si and none a deep one in an oxide, this method's HSE06 missed by 0.09 eV on average and by at most 0.42, so close levels or spins may be in the wrong order, and 14 of the 60 came out metastable or at or beyond a band's edge. Against 18 measured binding energies HSE06 missed by 0.21 eV on average and by at most 0.74, nearly always binding too strongly. Other functionals' values weren't checked against measurements. Levels in wide-gap oxides and nitrides are probably less sure, since they move with the share of exact exchange. The large cell moved about 95% of r²SCAN's levels and bindings by 0.09 eV or less, though it tends to move a layered host's further. Searching 61 defects again, with three times the random moves, found a lower state in HSE06 for 5 of them, by 0.2 to 0.5 eV, and at 7 of 183 stable charges.", "definitions": "The two parts are nearest neighbours of their kinds of site, and an interstitial lies beside its partner or on an atom beside it. A binding energy is the separate parts' energy less the pair's, so it's positive where they attract. At a fixed charge the parts share it in the cheapest way that their counted states allow, which may leave a hole (h⁺) or an electron (e⁻) to the crystal. At a given Fermi level each has its own stable charge, and electrons come and go at that level. A neutral defect is the lowest of its neutral state and its charged ones with their carriers given to the crystal, at the band's edge or self-trapped. Each charge has the lowest sites, shape and spin that were found for it, so a level may join states on unlike sites. Levels are thermodynamic. Stable charges, structures and unlabelled values are HSE06's. A level at or just beyond an edge is of a localised state, and may lie inside the real gap, above all where HSE06's is too narrow. Another functional's values are for the same charges, from its own valence band, and may lie outside its own gap. They're left out where no such state was obtained in it, or its lowest isn't counted. A state isn't counted if a carrier has over 30% of its weight spread on the far half of the atoms, so shallow, hydrogen-like levels are missing, and such a donor or acceptor shows as charged across the gap. Nor is one in which the host breaks down at an extreme charge, by joining its anions with more holes than the parts bring or by further atoms leaving their sites, though most that have a milder charge's shape do count, as do most pairs with v_O at +2. Such states weren't searched in full. A state's energy is its cell's less the perfect cell's, with its electrons exchanged at the valence band's top and no reservoir for its atoms. Its nearest atoms are in Å from its middle. An atom's moment is the spin in its share of the cell, which can be a neighbour's dangling bond's. A small v is a vacancy.", "notes_with_values_in_HSE06_unless_they_name_another_method": [], "band_gap_eV": {"HSE06": 0.75, "r2SCAN": 0.35}, "binding_energies": {"at_fixed_charge": [{"reaction": "As_Ge(+1) + Sb_Ge(+1) → As_Ge–Sb_Ge(+2)", "binding_eV": {"HSE06": -0.42, "r2SCAN": -0.4, "r2SCAN_in_the_large_cell": -0.4}}, {"reaction": "As_Ge(+1) + Sb_Ge(+1) + 2 e⁻ → As_Ge–Sb_Ge(0)", "binding_eV": {"HSE06": 0.16}}], "by_fermi_level_in_HSE06": [{"fermi_level": "the valence band's top", "reaction": "As_Ge(+1) + Sb_Ge(+1) → As_Ge–Sb_Ge(+2)", "binding_eV": {"HSE06": -0.42}}, {"fermi_level": "mid-gap", "reaction": "As_Ge(+1) + Sb_Ge(+1) → As_Ge–Sb_Ge(+2)", "binding_eV": {"HSE06": -0.42}}, {"fermi_level": "the conduction band's bottom", "reaction": "As_Ge(+1) + Sb_Ge(+1) + 2 e⁻ → As_Ge–Sb_Ge(0)", "binding_eV": {"HSE06": 0.16}}], "between_neutral_defects_in_HSE06": {"binding_eV": {"HSE06": 0.16}, "with_their_carriers_in_the_crystal": ["As_Ge(+1)", "Sb_Ge(+1)"]}, "further_apart_in_r2SCAN": {"charge": 2, "about": "Some pairings beyond nearest neighbours, on the nearest pair's kinds of site, each relaxed once at its spin, with no search. A negative energy means that it's bound more strongly.", "pairings": [{"sites_apart_Å": 4.01, "energy_above_the_nearest_pair_eV": {"r2SCAN": -0.18}}, {"sites_apart_Å": 4.71, "energy_above_the_nearest_pair_eV": {"r2SCAN": -0.21}}, {"sites_apart_Å": 5.68, "energy_above_the_nearest_pair_eV": {"r2SCAN": -0.24}}]}}, "stable_charges_in_HSE06": [2, 0], "charge_transition_levels": [{"transition": "(+2/0)", "above_valence_band_eV": {"HSE06": 0.46, "r2SCAN": 0.28, "r2SCAN_in_the_large_cell": 0.29}, "below_conduction_band_in_HSE06_eV": 0.29}], "levels_of_metastable_charges_between": [{"transition": "(+2/+1)", "above_valence_band_eV": {"HSE06": 0.52}, "below_conduction_band_in_HSE06_eV": 0.23}, {"transition": "(+1/0)", "above_valence_band_eV": {"HSE06": 0.4}, "below_conduction_band_in_HSE06_eV": 0.35}], "parts_alone": {"As_Ge": {"stable_charges_in_HSE06": [1], "charge_transition_levels": []}, "Sb_Ge": {"stable_charges_in_HSE06": [1], "charge_transition_levels": []}}, "states": [{"method": "HSE06, with r²SCAN's change to the finer mesh in its energy", "charge": 2, "stable_for_fermi_levels_eV": [0.0, 0.46], "net_spin_μB": 0, "structure": "One As lies on a 4-fold site of Ge, with 3 Ge at 2.50 Å and 1 Sb at 2.64 Å. One Sb lies on a 4-fold site of Ge, with 1 As at 2.64 Å and 3 Ge at 2.64 Å. Those two atoms are 2.64 Å apart.", "energy_eV": {"HSE06": -2753.557}, "of_which_Kumagai_Oba_correction_eV": 0.349, "nearest_atoms": ["As 0.76 0.76 -0.76", "Sb -0.76 -0.76 0.76", "Ge -0.78 2.16 -2.16", "Ge 2.16 -0.78 -2.16", "Ge 2.16 2.16 0.78", "Ge -2.27 -2.27 -0.80", "Ge 0.80 -2.27 2.27", "Ge -2.27 0.80 2.27"]}, {"method": "HSE06, with r²SCAN's change to the finer mesh in its energy", "charge": 1, "stable_for_fermi_levels_eV": null, "net_spin_μB": 1, "structure": "One As lies on a 4-fold site of Ge, with 3 Ge at 2.49 to 2.50 Å and 1 Sb at 2.70 Å. One Sb lies on a 4-fold site of Ge, with 3 Ge at 2.62 to 2.64 Å and 1 As at 2.70 Å. Those two atoms are 2.70 Å apart. Its largest moments, in μB, are 0.11 on Sb.", "energy_eV": {"HSE06": -2753.041}, "of_which_Kumagai_Oba_correction_eV": 0.118}, {"method": "HSE06, with r²SCAN's change to the finer mesh in its energy", "charge": 0, "stable_for_fermi_levels_eV": [0.46, 0.75], "net_spin_μB": 0, "structure": "One As lies between the sites, with 6 Ge at 2.44 to 3.14 Å. One Sb lies on a 4-fold site of Ge, with 3 Ge at 2.63 Å. A 4-fold site of Ge is empty, 1.28 Å from the As and 2.17 Å from the Sb. Those two atoms are 3.45 Å apart.", "energy_eV": {"HSE06": -2752.644}, "of_which_Kumagai_Oba_correction_eV": 0, "nearest_atoms": ["As 0.92 -0.91 0.91", "Sb -1.09 1.08 -1.08", "Ge 1.66 -1.66 -1.29", "Ge 1.66 1.29 1.66", "Ge -1.29 -1.65 1.65", "Ge -2.72 2.72 0.17", "Ge -2.72 -0.16 -2.72", "Ge 0.17 2.71 -2.71", "Ge 3.07 -3.07 0.15", "Ge 3.07 -0.15 3.07", "Ge 0.15 -3.06 3.06"], "next_state_found": {"method": "HSE06", "higher_by_eV": {"HSE06": 0.52}, "net_spin_μB": 0, "structure": "One Ge lies between the sites, with 5 Ge at 2.44 to 3.09 Å and 1 As at 2.49 Å. One Sb lies 0.34 Å from a 4-fold site of Ge, with 3 Ge at 2.63 to 2.64 Å. One As lies on a 4-fold site of Ge, with 4 Ge at 2.47 to 2.49 Å. A 4-fold site of Ge is empty, 1.35 Å from the Ge, 2.12 Å from the Sb and 2.57 Å from the As."}}], "search": {"charges_tried": [-2, -1, 0, 1, 2, 3, 4], "r2SCAN_relaxations_in_the_small_cell": 287, "r2SCAN_relaxations_in_the_main_cell": 13, "HSE06_relaxations": 5}, "host_crystal": {"lattice": "relaxed in r²SCAN", "primitive_cell_Å": ["0.0000 2.8377 -2.8377", "-2.8373 -2.8377 0.0000", "0.0000 2.8377 2.8377"], "atoms_Å": ["Ge -2.1280 0.7094 -2.1283", "Ge -0.7093 2.1283 2.1283"], "static_permittivity_in_r2SCAN_xx_yy_zz": [17.6, 17.6, 17.6], "supercells": {"small": {"atoms": 64, "nearest_image_Å": 11.3}, "main": {"atoms": 216, "nearest_image_Å": 17.0, "matrix": [[3, 6, 3], [3, 0, 3], [3, 0, -3]], "k_point": [0.23, -0.23, -0.25]}, "large": {"atoms": 440, "nearest_image_Å": 23.7}}}, "run_times": ["search of many r²SCAN relaxations, four at a time, in the small cell, 11 runs (64 atoms): 681 to 2,174 s each on 16 vCPUs (AMD EPYC).", "r²SCAN relaxation, in the main cell: 79 s on 32 vCPUs (AMD EPYC).", "r²SCAN relaxation, in the main cell, 16 runs: 6 to 12 s each on one H100.", "HSE06 band edges, in the primitive cell (2 atoms): 10 s on 32 vCPUs (AMD EPYC).", "r²SCAN band edges, in the primitive cell, 2 runs (2 atoms): 6 to 20 s each on 32 vCPUs (AMD EPYC).", "HSE06 relaxation, in the main cell, 6 runs: 16 to 45 s each on one H100.", "r²SCAN single point, in the main cell on 2×2×2 k-points: 239 s on 32 vCPUs (AMD EPYC).", "r²SCAN single point, in the main cell on 2×2×2 k-points, 9 runs: 12 to 21 s each on one H100.", "r²SCAN single point, in the main cell, 3 runs: 5 to 8 s each on one H100.", "r²SCAN relaxation, in the large cell, 4 runs: 14 to 41 s each on one H100."]}